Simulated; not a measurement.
{"formula": "CsPO2N2H4", "space_group": "P4_32_12", "property": "Raman spectrum", "method": {"name": "harmonic modes at Γ, from force constants, Born charges and Raman tensors by perturbation theory in r²SCAN, with Placzek's formula for a powder's areas at 532 nm and 300 K, off resonance", "program": "The DFT code, with our own scripts for the modes, their symmetries and their areas", "known_error": "In our tests on 40 insulators, half of 110 measured Raman lines were met within 1.4%, and nine in ten within 7%; the line of largest area was the one that is measured strongest in 8 of 10 crystals (whose spectra we took from memory), and no efficiency was set against a measured one."}, "notes": ["Strongest means of largest area. Widths aren't calculated, and a narrow line may stand taller.", "Only a few kinds of bond are examined in naming a mode's motion, so it may also stretch others.", "Stability away from Γ wasn't calculated.", "The remaining notes are on the crystal's structure and ground state.", "The gap in r²SCAN is typically 20 to 30% too narrow, by our tests."], "values": {"lines_allowed_by_symmetry": 73, "strongest_line_cm-1": 3357, "strongest_line_percent_of_area": 31, "strongest_line_efficiency_1e-9_per_cm_per_sr": 100, "total_efficiency_1e-9_per_cm_per_sr": 330, "lines": [{"frequency_cm-1": 28, "symmetry": "B1", "area_percent_of_strongest": null, "kinetic_energy_and_motion": "Cs 63%"}, {"frequency_cm-1": 31, "symmetry": "A1", "area_percent_of_strongest": null, "kinetic_energy_and_motion": "Cs 67%"}, {"frequency_cm-1": 44, "symmetry": "B2", "area_percent_of_strongest": null, "kinetic_energy_and_motion": "Cs 73%"}, {"frequency_cm-1": 49, "symmetry": "E", "area_percent_of_strongest": null, "kinetic_energy_and_motion": "Cs 82%"}, {"frequency_cm-1": 58, "symmetry": "E", "area_percent_of_strongest": 4, "kinetic_energy_and_motion": "Cs 95%"}, {"frequency_cm-1": 59, "symmetry": "B1", "area_percent_of_strongest": "<1", "kinetic_energy_and_motion": "Cs 97%"}, {"frequency_cm-1": 86, "symmetry": "E", "area_percent_of_strongest": 1, "kinetic_energy_and_motion": "N 36%, O 28%, P 22%; shifts PO₂N₂H₄ groups"}, {"frequency_cm-1": 91, "symmetry": "B2", "area_percent_of_strongest": 1, "kinetic_energy_and_motion": "O 34%, N 33%, Cs 19%; turns PO₂N₂H₄ groups"}, {"frequency_cm-1": 97, "symmetry": "B1", "area_percent_of_strongest": 1, "kinetic_energy_and_motion": "Cs 35%, P 21%, O 21%; shifts PO₂N₂H₄ groups"}, {"frequency_cm-1": 100, "symmetry": "E", "area_percent_of_strongest": "<1", "kinetic_energy_and_motion": "Cs 34%, O 24%, P 21%; shifts PO₂N₂H₄ groups"}, {"frequency_cm-1": 104, "symmetry": "A1", "area_percent_of_strongest": "<1", "kinetic_energy_and_motion": "Cs 32%, O 25%, P 23%; shifts PO₂N₂H₄ groups"}, {"frequency_cm-1": 111, "symmetry": "E", "area_percent_of_strongest": "<1", "kinetic_energy_and_motion": "O 36%, P 24%, N 24%; shifts PO₂N₂H₄ groups"}, {"frequency_cm-1": 112, "symmetry": "B1", "area_percent_of_strongest": "<1", "kinetic_energy_and_motion": "O 42%, P 31%, N 21%; shifts PO₂N₂H₄ groups"}, {"frequency_cm-1": 136, "symmetry": "E", "area_percent_of_strongest": "<1", "kinetic_energy_and_motion": "O 43%, N 39%; turns PO₂N₂H₄ groups"}, {"frequency_cm-1": 138, "symmetry": "B1", "area_percent_of_strongest": "<1", "kinetic_energy_and_motion": "N 54%, O 38%; turns PO₂N₂H₄ groups"}, {"frequency_cm-1": 140, "symmetry": "A1", "area_percent_of_strongest": "<1", "kinetic_energy_and_motion": "O 49%, N 42%; turns PO₂N₂H₄ groups"}, {"frequency_cm-1": 145, "symmetry": "B2", "area_percent_of_strongest": 1, "kinetic_energy_and_motion": "O 41%, N 28%, P 18%"}, {"frequency_cm-1": 146, "symmetry": "E", "area_percent_of_strongest": "<1", "kinetic_energy_and_motion": "O 63%, N 30%; turns PO₂N₂H₄ groups"}, {"frequency_cm-1": 152, "symmetry": "B1", "area_percent_of_strongest": 2, "kinetic_energy_and_motion": "O 49%, N 44%; turns PO₂N₂H₄ groups"}, {"frequency_cm-1": 166, "symmetry": "E", "area_percent_of_strongest": 1, "kinetic_energy_and_motion": "N 54%, O 30%; turns PO₂N₂H₄ groups"}, {"frequency_cm-1": 343, "symmetry": "A1", "area_percent_of_strongest": 1, "kinetic_energy_and_motion": "N 54%, O 31%; bends PO₂N₂H₄ groups"}, {"frequency_cm-1": 348, "symmetry": "B2", "area_percent_of_strongest": 1, "kinetic_energy_and_motion": "N 46%, O 38%, H 17%; bends PO₂N₂H₄ groups"}, {"frequency_cm-1": 351, "symmetry": "E", "area_percent_of_strongest": "<1", "kinetic_energy_and_motion": "N 54%, O 31%; bends PO₂N₂H₄ groups"}, {"frequency_cm-1": 366, "symmetry": "E", "area_percent_of_strongest": 2, "kinetic_energy_and_motion": "O 48%, N 36%, H 16%; bends PO₂N₂H₄ groups"}, {"frequency_cm-1": 371, "symmetry": "A1", "area_percent_of_strongest": 8, "kinetic_energy_and_motion": "O 46%, N 38%, H 15%; bends PO₂N₂H₄ groups"}, {"frequency_cm-1": 372, "symmetry": "B2", "area_percent_of_strongest": 7, "kinetic_energy_and_motion": "O 44%, N 42%; bends PO₂N₂H₄ groups"}, {"frequency_cm-1": 427, "symmetry": "E", "area_percent_of_strongest": "<1", "kinetic_energy_and_motion": "O 32%, N 27%, H 22%; bends PO₂N₂H₄ groups"}, {"frequency_cm-1": 428, "symmetry": "B1", "area_percent_of_strongest": 3, "kinetic_energy_and_motion": "O 30%, N 29%, H 22%; bends PO₂N₂H₄ groups"}, {"frequency_cm-1": 474, "symmetry": "A1", "area_percent_of_strongest": 2, "kinetic_energy_and_motion": "O 50%, P 20%, N 19%; bends PO₂N₂H₄ groups"}, {"frequency_cm-1": 482, "symmetry": "E", "area_percent_of_strongest": 3, "kinetic_energy_and_motion": "O 47%, N 25%, P 19%; bends PO₂N₂H₄ groups"}, {"frequency_cm-1": 489, "symmetry": "B2", "area_percent_of_strongest": 2, "kinetic_energy_and_motion": "O 46%, N 28%, P 19%; bends PO₂N₂H₄ groups"}, {"frequency_cm-1": 516, "symmetry": "E", "area_percent_of_strongest": 3, "kinetic_energy_and_motion": "O 46%, N 30%, P 19%; bends PO₂N₂H₄ groups"}, {"frequency_cm-1": 520, "symmetry": "B1", "area_percent_of_strongest": 1, "kinetic_energy_and_motion": "O 43%, N 33%, P 19%; bends PO₂N₂H₄ groups"}, {"frequency_cm-1": 568, "symmetry": "A1", "area_percent_of_strongest": 3, "kinetic_energy_and_motion": "H 94%; bends PO₂N₂H₄ groups"}, {"frequency_cm-1": 574, "symmetry": "E", "area_percent_of_strongest": "<1", "kinetic_energy_and_motion": "H 96%; bends PO₂N₂H₄ groups"}, {"frequency_cm-1": 580, "symmetry": "B1", "area_percent_of_strongest": "<1", "kinetic_energy_and_motion": "H 98%; bends PO₂N₂H₄ groups"}, {"frequency_cm-1": 674, "symmetry": "B2", "area_percent_of_strongest": "<1", "kinetic_energy_and_motion": "H 95%; bends PO₂N₂H₄ groups"}, {"frequency_cm-1": 683, "symmetry": "E", "area_percent_of_strongest": "<1", "kinetic_energy_and_motion": "H 95%; bends PO₂N₂H₄ groups"}, {"frequency_cm-1": 754, "symmetry": "A1", "area_percent_of_strongest": 22, "kinetic_energy_and_motion": "N 60%, H 28%; stretches P–N symmetrically"}, {"frequency_cm-1": 756, "symmetry": "E", "area_percent_of_strongest": 1, "kinetic_energy_and_motion": "N 48%, H 41%"}, {"frequency_cm-1": 765, "symmetry": "B1", "area_percent_of_strongest": "<1", "kinetic_energy_and_motion": "H 81%; bends PO₂N₂H₄ groups"}, {"frequency_cm-1": 782, "symmetry": "B2", "area_percent_of_strongest": "<1", "kinetic_energy_and_motion": "N 63%; stretches P–N symmetrically"}, {"frequency_cm-1": 806, "symmetry": "E", "area_percent_of_strongest": "<1", "kinetic_energy_and_motion": "H 60%, N 28%; bends PO₂N₂H₄ groups"}, {"frequency_cm-1": 842, "symmetry": "E", "area_percent_of_strongest": "<1", "kinetic_energy_and_motion": "N 35%, P 35%, H 28%; stretches P–N antisymmetrically"}, {"frequency_cm-1": 853, "symmetry": "B1", "area_percent_of_strongest": "<1", "kinetic_energy_and_motion": "P 45%, N 39%, H 15%; stretches P–N antisymmetrically"}, {"frequency_cm-1": 861, "symmetry": "A1", "area_percent_of_strongest": 17, "kinetic_energy_and_motion": "H 57%, N 21%; bends PO₂N₂H₄ groups"}, {"frequency_cm-1": 873, "symmetry": "B2", "area_percent_of_strongest": "<1", "kinetic_energy_and_motion": "H 79%, N 15%; bends PO₂N₂H₄ groups"}, {"frequency_cm-1": 879, "symmetry": "E", "area_percent_of_strongest": 3, "kinetic_energy_and_motion": "H 54%, N 25%, P 15%; bends PO₂N₂H₄ groups"}, {"frequency_cm-1": 1001, "symmetry": "B2", "area_percent_of_strongest": "<1", "kinetic_energy_and_motion": "H 84%; bends PO₂N₂H₄ groups"}, {"frequency_cm-1": 1003, "symmetry": "E", "area_percent_of_strongest": "<1", "kinetic_energy_and_motion": "H 87%; bends PO₂N₂H₄ groups"}, {"frequency_cm-1": 1005, "symmetry": "A1", "area_percent_of_strongest": "<1", "kinetic_energy_and_motion": "H 88%; bends PO₂N₂H₄ groups"}, {"frequency_cm-1": 1047, "symmetry": "E", "area_percent_of_strongest": "<1", "kinetic_energy_and_motion": "O 50%, H 28%, P 17%; stretches P–O symmetrically"}, {"frequency_cm-1": 1049, "symmetry": "B2", "area_percent_of_strongest": "<1", "kinetic_energy_and_motion": "O 66%, P 28%; stretches P–O symmetrically"}, {"frequency_cm-1": 1051, "symmetry": "B1", "area_percent_of_strongest": 2, "kinetic_energy_and_motion": "H 65%, O 23%; bends PO₂N₂H₄ groups"}, {"frequency_cm-1": 1058, "symmetry": "A1", "area_percent_of_strongest": 27, "kinetic_energy_and_motion": "O 66%, P 30%; stretches P–O symmetrically"}, {"frequency_cm-1": 1061, "symmetry": "E", "area_percent_of_strongest": 2, "kinetic_energy_and_motion": "H 43%, O 37%"}, {"frequency_cm-1": 1228, "symmetry": "E", "area_percent_of_strongest": "<1", "kinetic_energy_and_motion": "P 46%, O 39%; stretches P–O antisymmetrically"}, {"frequency_cm-1": 1230, "symmetry": "B1", "area_percent_of_strongest": 1, "kinetic_energy_and_motion": "P 45%, O 36%, H 16%; stretches P–O antisymmetrically"}, {"frequency_cm-1": 1625, "symmetry": "E", "area_percent_of_strongest": "<1", "kinetic_energy_and_motion": "H 91%; bends PO₂N₂H₄ groups"}, {"frequency_cm-1": 1627, "symmetry": "B2", "area_percent_of_strongest": "<1", "kinetic_energy_and_motion": "H 92%; bends PO₂N₂H₄ groups"}, {"frequency_cm-1": 1632, "symmetry": "B1", "area_percent_of_strongest": "<1", "kinetic_energy_and_motion": "H 92%; bends PO₂N₂H₄ groups"}, {"frequency_cm-1": 1633, "symmetry": "E", "area_percent_of_strongest": "<1", "kinetic_energy_and_motion": "H 92%; bends PO₂N₂H₄ groups"}, {"frequency_cm-1": 1635, "symmetry": "A1", "area_percent_of_strongest": "<1", "kinetic_energy_and_motion": "H 93%; bends PO₂N₂H₄ groups"}, {"frequency_cm-1": 3355, "symmetry": "B1", "area_percent_of_strongest": 2, "kinetic_energy_and_motion": "H 95%; stretches N–H symmetrically"}, {"frequency_cm-1": 3356, "symmetry": "E", "area_percent_of_strongest": "<1", "kinetic_energy_and_motion": "H 95%; stretches N–H symmetrically"}, {"frequency_cm-1": 3357, "symmetry": "A1", "area_percent_of_strongest": 100, "kinetic_energy_and_motion": "H 95%; stretches N–H symmetrically"}, {"frequency_cm-1": 3390, "symmetry": "E", "area_percent_of_strongest": 22, "kinetic_energy_and_motion": "H 96%; stretches N–H symmetrically"}, {"frequency_cm-1": 3393, "symmetry": "B2", "area_percent_of_strongest": "<1", "kinetic_energy_and_motion": "H 96%; stretches N–H symmetrically"}, {"frequency_cm-1": 3469, "symmetry": "A1", "area_percent_of_strongest": 14, "kinetic_energy_and_motion": "H 92%; stretches N–H antisymmetrically"}, {"frequency_cm-1": 3470, "symmetry": "E", "area_percent_of_strongest": "<1", "kinetic_energy_and_motion": "H 92%; stretches N–H antisymmetrically"}, {"frequency_cm-1": 3470, "symmetry": "B1", "area_percent_of_strongest": 39, "kinetic_energy_and_motion": "H 92%; stretches N–H antisymmetrically"}, {"frequency_cm-1": 3472, "symmetry": "B2", "area_percent_of_strongest": "<1", "kinetic_energy_and_motion": "H 91%; stretches N–H antisymmetrically"}, {"frequency_cm-1": 3473, "symmetry": "E", "area_percent_of_strongest": 8, "kinetic_energy_and_motion": "H 91%; stretches N–H antisymmetrically"}], "optical_modes_by_where_symmetry_allows_them": {"Raman": "14A1 + 16B1 + 14B2", "infrared": "15A2", "Raman and infrared": "29E"}, "mean_electronic_permittivity": 2.57}, "structure": {"cell": {"a": 5.603, "c": 15.452}, "sites": [["Cs", "4a", 0.1421, 0.1421, 0], ["P", "4a", 0.6015, 0.6015, 0], ["O", "8b", 0.1354, 0.1458, 0.7931], ["N", "8b", 0.1344, 0.691, 0.1717], ["H", "8b", 0.0173, 0.3726, 0.441], ["H", "8b", 0.2139, 0.2177, 0.6136]], "relaxed_in": "r²SCAN", "starting_structure": "a calculated one from the Materials Project"}, "ground_state": {"method": "r²SCAN", "program": "dft", "energy_above_hull_meV_per_atom": 0, "magnetic_order": "none"}, "notes_on_the_results": {"notes": ["Its lines under 50 cm⁻¹ aren't counted among the strongest, in the shares or in the efficiencies. They lie close to the laser's own line, and their areas go nearly as the inverse square of an unsure frequency. As calculated, and in percent of the strongest line above 50 cm⁻¹, those areas are under 1 at 28, under 1 at 31, under 1 at 44 and under 1 at 49 cm⁻¹.", "In the vibration at 3357 cm⁻¹, with the largest move of an atom taken as 0.1 Å, the first-order changes of length include +0.05 to +0.11 Å for N–H (1.02 Å long) and −0.03 to −0.01 Å for Cs–H (3.00 to 3.34 Å long, and changing most at 3.28).", "For the three strongest lines above 50 cm⁻¹, the sites with at least 15% of the kinetic energy are: H2 (76%) and H1 (20%) in the A1 line at 3357 cm⁻¹; H1 (73%) and H2 (19%) in the B1 line at 3470 cm⁻¹; O (66%) and P (30%) in the A1 line at 1058 cm⁻¹. An element's sites are numbered in the structure's order.", "Polar modes are given at their transverse frequencies, with only the Raman area that is scattered within about 15 cm⁻¹ of those. Their longitudinal and oblique waves scatter at other frequencies, up to 3480 cm⁻¹, and are left out of the lines, the total and the shares."]}, "run_times": {"this_property": ["r²SCAN DFPT Γ-point phonons, permittivity and Born charges with their ground state (40 atoms, 16 k-points, further k-points of its own for the field's response): 2.2 min on 4 vCPUs (Intel Xeon 6975P-C).", "r²SCAN DFPT Raman tensors and χ⁽²⁾ with their ground state (40 atoms, 9 k-points, 32-point k-mesh for the density and further k-points of its own for the field's response): 7 s on one H100 GPU.", "Together these used 8.8 vCPU-minutes and 7 s of an H100."]}}